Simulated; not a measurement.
{"formula": "CeCu5Au", "space_group": "Pnma", "property": "a calculation that gave no result", "of": {"calculation": "the analysis of the shells"}, "method": {"name": "the analysis of the shells, for the crystal as relaxed in r²SCAN", "program": "dft"}, "notes": ["The remaining notes are on the crystal's structure and ground state.", "r²SCAN leaves the 4f electron of trivalent Ce at the Fermi level, which can make an insulator a metal. A partly filled 4f shell has several states in r²SCAN, and a calculation can end in one that is up to 0.1 eV per atom above the lowest.", "r²SCAN can give a metal moments that are too large, or that the real one lacks, and can choose the wrong order."], "structure": {"cell": {"a": 8.202, "b": 5.019, "c": 10.337}, "sites": [["Ce", "4c", 0.2393, 0.25, 0.0641], ["Cu", "4c", 0.0881, 0.25, 0.5158], ["Cu", "4c", 0.185, 0.25, 0.7462], ["Cu", "4c", 0.4452, 0.25, 0.6083], ["Cu", "8d", 0.0655, 0.0003, 0.3131], ["Au", "4c", 0.3587, 0.25, 0.3631]], "relaxed_in": "r²SCAN", "starting_structure": "a measured one from the Crystallography Open Database"}, "ground_state": {"method": "r²SCAN", "program": "dft", "energy_above_hull_meV_per_atom": 0, "magnetic_order": "antiferromagnetic"}, "notes_on_the_results": {"notes": ["The DFT code has no result, since this run didn't finish."]}, "run_times": {"this_calculation": ["r²SCAN single point with density of states, with its SCF unconverged, 2 runs (56 atoms, 4×4×4 k-mesh, 448-point k-mesh for the density of states, spin-polarised): 89 min to 3.2 h each on 16 vCPUs (AMD EPYC).", "r²SCAN single point with density of states, out of memory (56 atoms, 4×4×4 k-mesh, 448-point k-mesh for the density of states, spin-polarised): 4 s on 32 vCPUs (Intel Xeon).", "Together these used 76 vCPU-hours."]}}